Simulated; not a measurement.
{"formula": "TaNi4Al3", "space_group": "R-3m", "property": "optical response and colour of a metal", "method": {"name": "r²SCAN", "program": "dft", "known_error": "In our tests on 21 metals, its reflectance near 633 nm missed the measured one by 4 percentage points in the median, but by 19 to 28 in copper, TiN and AuAl₂, and in an earlier test by 38 in VN."}, "notes": ["The spectrum is that of independent particles, without local fields or spin–orbit coupling. The free electrons' damping isn't calculated, but taken as 0.1 eV. The transitions between bands are smeared by 0.1 eV, and their lifetimes, which would smooth peaks and dips, are left out.", "A reflectance is a flat surface's at normal incidence, and the colour is that of its mirror reflection in daylight. They and ε are means over polarisations. The film is free-standing and has that mean ε, and the sunlight is AM1.5G. The sphere is far smaller than the wavelength, and a value for a range is a mean over photon energy.", "The lowest plasmon is taken as the first energy at which ε₁ rises through zero with an ε₂ under 2, or under 5 if that zero is sharp. The strongest peak of energy loss can lie far higher. Over 8 eV ε₁ often grazes zero, so the plasmon can be many eV wide, and another zero could have counted. Its energy hasn't been tested against measurement."], "values": {"unscreened_plasma_energy_of_free_electrons_eV": 3.65, "polarisation_of_plasmon_and_onset": "none, as they are those of the mean ε", "lowest_plasmon_eV": 17.29, "interband_onset_eV": null, "reflectance_percent": {"450 nm": 47, "550 nm": 47, "633 nm": 49, "650 nm": 52}, "permittivity_at_633_nm": {"ε1": 0.55, "ε2": 16}, "interband_ε2": {"0.5 eV": 43, "0.75 eV": 32, "1 eV": 28, "1.25 eV": 23, "1.5 eV": 23, "2 eV": 15, "3 eV": 14, "5 eV": 11}, "colour_CIELAB": {"L*": 74, "a*": 0, "b*": 0, "C*": 0}, "sunlight_absorbed_by_an_opaque_piece_percent": 46, "daylight_through_a_10_nm_film_percent": 28, "width_of_hyperbolic_range_eV": 0.0, "absorption_of_a_small_sphere_in_water_um2_per_um3": {"400 to 700 nm": 15, "700 to 1350 nm": 5.8}, "mean_interband_ε2_from_800_to_2500_nm": 28}, "structure": {"cell": {"a": 4.117, "c": 20.427}, "sites": [["Ta", "3a", 0, 0, 0], ["Ni", "6c", 0, 0, 0.1249], ["Ni", "6c", 0, 0, 0.3777], ["Al", "3b", 0, 0, 0.5], ["Al", "6c", 0, 0, 0.2482]], "relaxed_in": "r²SCAN", "starting_structure": "a calculated one from the Alexandria database"}, "ground_state": {"method": "r²SCAN", "program": "dft", "energy_above_hull_meV_per_atom": 46, "magnetic_order": "none"}, "notes_on_the_results": {"notes": ["The DFT code found the electrons' ground state again for the spectrum, with its own PAW datasets, at the structure that an earlier build had relaxed. The spectrum's ε₁ includes, at each photon energy, the part from the empty bands above those that are summed, and from the atoms' cores where their datasets allow that.", "The mean ε₁ first rises through zero at 1.21 eV, but with an ε₂ of 24 that is too damped to count as a plasmon. The lowest zero that is sharp, or has little loss, is the plasmon at 17.29 eV.", "Up to 8 eV, the mean ε₂ of the transitions between bands has a local peak of 15 at 4.4 eV. It is already over 1 at 0.3 eV, the lowest energy that is looked at, so no onset is given. A clear window, in which it stays under 1 just above the plasmon, is looked for only where the plasmon lies under 5 eV.", "At 633 nm, by axis, ε is 1.5 + 17i across c and −1.3 + 12i along c. Depending on the polarisation, it reflects 50% across c and 48% along c, a contrast of 2 points.", "The absorption of a small sphere of it in water has no strong, clear peak between 0.5 and 5 eV, but rises to 48 μm² per μm³ by 5 eV. The sphere's plasmon needs ε₁ near −3.5 and a small ε₂.", "From 1.14 eV to 2.01 eV, ε₁ is negative for one polarisation and positive for another, and that is the widest of several such stretches. But to count as hyperbolic it has to be larger in size than ε₂ in both, and no such range is 0.05 eV wide. Within that stretch it comes nearest at 1.68 eV, where ε is 5.4 + 21i across c and −5.9 + 19i along c.", "ε₁ only grazes zero at the plasmon of 17.29 eV, so a small change in ε₁ would remove that crossing. At energies just above the plasmon it stays under 0.02, and it turns negative again at 17.62 eV. Its widest positive stretch after that is from 17.99 eV to the spectrum's end, at 24.00 eV."]}, "run_times": {"this_property": ["r²SCAN single point with independent-particle optics (8 atoms, 784 k-points, 59 empty bands, k·p interpolation between the k-points): 2.0 min on 16 vCPUs (Intel Xeon)."]}}